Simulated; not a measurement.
{"conductor": "Mo (bcc)", "boundary": "Σ19 (116)[1-10] symmetric tilt boundary", "disorientation_deg": 26.5, "guest": "F", "series": ["The resistance that guests add to the Σ19 (116)[1-10] symmetric tilt boundary of Mo (bcc)", "The resistance that F adds to conductors' grain boundaries"], "method": "Landauer transmission at zero bias between two semi-infinite perfect crystals, from plane-wave PAW DFT in our DFT code, in r²SCAN, PBEsol and LAK (the meta-GGA of Lebeda, Aschebrock and Kümmel), all on one structure. The junction's potential comes from a slab of 98 atoms, with about 15 Å or more of each crystal, k-points that span 38 Å or more, a Gaussian smearing of 0.1 eV and no search for lower electronic states. Each crystal's potential comes from a bulk run of its own. The plane waves fade out smoothly around 570 eV in r²SCAN, 510 eV in PBEsol and 570 eV in LAK. The conductance per area, G, is averaged over the electrons' energies at 300 K, with the atoms at rest, and is summed over 755 inequivalent k-points in r²SCAN, which the program refined. With G₁ and G₂ the perfect crystals' ballistic conductances, the specific resistance is 1/G − (1/G₁ + 1/G₂)/2, a formula that takes the arriving electrons' directions to be randomised. 1 fΩ m² is 10⁻¹⁵ Ω m². Those sizes and methods are of the cell with 3.27 guests per nm². The clean boundary has the same cutoffs, in its own repeat.", "structure_found_by": "The clean boundary is flat, ordered and at 0 K. 2,052 trials on interatomic potentials, ranked by the learned potential PET-MAD, proposed its forms. r²SCAN relaxed the best in a periodic bicrystal, whose boundaries are about 14 Å apart, and this is the lowest that ended soundly, or the simplest that ties with it. It was then set between two perfect crystals at r²SCAN's lattice, which were held at the offset of that bicrystal's grains, and r²SCAN relaxed the 20 Å between them again, in a slab with about 7 Å or more of each. At 1.63 guests per nm², a learned potential proposed the guest's sites, r²SCAN relaxed 9 of them, and the lowest sound one was taken. Each denser cell starts from that site in a smaller repeat, with no new search, so it needn't be the lowest form at its coverage, and whether it would form wasn't calculated. Every cell was relaxed as a bicrystal with guests at one of its two boundaries, whose grains could part and slide, and then between perfect crystals as the clean one was. The guests are an ordered array, and not a random one. The dilute guest had no moment over 0.1 μB, so no cell has spin.", "tests": "On 15 ordered grain boundaries in 11 conductors, 25 Å of each crystal in the slab changed the resistance by at most 0.5%. Relaxing a region about 10 Å thicker around each of those boundaries changed its resistance by at most 2%. As a second code, SIESTA with TBtrans repeated 200 of our smaller ordered boundaries in PBEsol, on the same structures and by the same formula. Of those, 95 had a guest, and 183 were drawn at random. It gave no result on 2 more. Our DFT code's whole resistance differed from SIESTA's by a median 1.3%, and by at most 20%. In seven null tests, in which the guest was the host's own atom in a shaken supercell, the resistance came within 1.5% of the clean boundary's, and our margin for a real change is twice that. Without the refined run, what the guests add in the main method moved by a median 0.2% of the clean boundary's resistance, and by at most 3%, in 51 cells of 19 cases. A null test at copper's coherent twin was then 3.6% off, so without that run the margin is 7% at a boundary that reflects under a tenth.", "lab_check": "We found no usable measurement of what a known amount of an impurity adds to a boundary's resistance. On elemental metals' clean boundaries this method missed its lab check, as in earlier studies, since real polycrystals resisted up to several times as much.", "the_dilute_site": {"about": "In r²SCAN, PBEsol and RPBE, on r²SCAN's structures, scaled to each method's lattice, at a fixed length and at 0 K. A negative energy favours the boundary over the guest's lowest site in the bulk. In 20 tests, twice the area moved such an energy by about 0.04 eV on average (3 to 6% of the mean size), and by 0.2 eV at most. The lab check above isn't of these energies.", "sort": "an added atom", "distance_from_the_boundary's_plane_A": 0.54}, "by_coverage": [{"guests_per_nm2": 1.63, "guests'_spacing_along_their_rows_and_between_those_A": [8.2, 7.5], "doubts": ["Some of these results are doubtful; see the notes after them."], "results": {"r²SCAN": {"specific_resistance_fOhm_m2": 0.97, "conductance_per_fOhm_m2": 0.5617, "perfect_crystal's_ballistic_conductance_per_fOhm_m2": 1.23, "percent_of_channels_reflected": 54.5, "program's_estimate_of_the_k_sum's_error_in_the_conductance_percent": 0.8}, "PBEsol": {"specific_resistance_fOhm_m2": 0.922, "conductance_per_fOhm_m2": 0.5852, "perfect_crystal's_ballistic_conductance_per_fOhm_m2": 1.27, "percent_of_channels_reflected": 54.0, "program's_estimate_of_the_k_sum's_error_in_the_conductance_percent": 0.8}, "LAK": {"specific_resistance_fOhm_m2": 1.03, "conductance_per_fOhm_m2": 0.5351, "perfect_crystal's_ballistic_conductance_per_fOhm_m2": 1.19, "percent_of_channels_reflected": 55.0, "program's_estimate_of_the_k_sum's_error_in_the_conductance_percent": 0.7}}, "clean_boundary's_specific_resistance_fOhm_m2": {"r²SCAN": 0.851, "PBEsol": 0.82, "LAK": 0.897}, "added_resistance_fOhm_m2": {"r²SCAN": 0.119, "PBEsol": 0.102, "LAK": 0.132}, "added_as_percent_of_the_clean": {"r²SCAN": 14, "PBEsol": 12, "LAK": 15}, "agreement": "All 3 methods with a value have it raise the resistance, by 12% to 15%.", "in_r²SCAN": {"guest's_neighbours_within_1.25_times_its_shortest_bonds_A": {"Mo": [2.21, 2.32, 2.32, 2.32, 2.81, 2.82]}, "widening_over_the_clean_boundary_A": 0.08, "grains'_slide_from_the_start_A": 0.06, "largest_change_in_a_distance_under_3.5_A_from_the_start_A": 0.04, "guest's_Bader_charge_e": -0.83}, "notes_on_the_results": {"doubts": ["In r²SCAN and PBEsol and LAK this cell or the clean one lacks the second, refined self-consistent run, so their difference is less sure."]}}, {"guests_per_nm2": 3.27, "guests'_spacing_along_their_rows_and_between_those_A": [4.5, 6.9], "doubts": ["Some of these results are doubtful; see the notes after them."], "results": {"r²SCAN": {"specific_resistance_fOhm_m2": 0.928, "conductance_per_fOhm_m2": 0.5767, "perfect_crystal's_ballistic_conductance_per_fOhm_m2": 1.24, "percent_of_channels_reflected": 53.5, "program's_estimate_of_the_k_sum's_error_in_the_conductance_percent": 0.8}, "PBEsol": {"specific_resistance_fOhm_m2": 0.915, "conductance_per_fOhm_m2": 0.5883, "perfect_crystal's_ballistic_conductance_per_fOhm_m2": 1.27, "percent_of_channels_reflected": 53.8, "program's_estimate_of_the_k_sum's_error_in_the_conductance_percent": 0.8}, "LAK": {"specific_resistance_fOhm_m2": 0.948, "conductance_per_fOhm_m2": 0.5606, "perfect_crystal's_ballistic_conductance_per_fOhm_m2": 1.2, "percent_of_channels_reflected": 53.1, "program's_estimate_of_the_k_sum's_error_in_the_conductance_percent": 0.9}}, "clean_boundary's_specific_resistance_fOhm_m2": {"r²SCAN": 0.851, "PBEsol": 0.82, "LAK": 0.897}, "added_resistance_fOhm_m2": {"r²SCAN": 0.077, "PBEsol": 0.095, "LAK": 0.051}, "added_as_percent_of_the_clean": {"r²SCAN": 9, "PBEsol": 12, "LAK": 6}, "agreement": "All 3 methods with a value have it raise the resistance, by 6% to 12%.", "in_r²SCAN": {"guest's_neighbours_within_1.25_times_its_shortest_bonds_A": {"Mo": [2.15, 2.16, 2.21, 2.21]}, "widening_over_the_clean_boundary_A": 0.28, "grains'_slide_from_the_start_A": 0.49, "largest_change_in_a_distance_under_3.5_A_from_the_start_A": 1.12, "guest's_Bader_charge_e": -0.81}, "notes_on_the_results": {"doubts": ["From its start at the searched site the grains slid by 0.5 Å, and neighbours' distances changed by up to 1.1 Å. So the boundary has changed its form, and the added resistance includes that.", "In r²SCAN and PBEsol and LAK this cell or the clean one lacks the second, refined self-consistent run, so their difference is less sure."]}}], "the_boundary": {"about": "In r²SCAN, for the clean boundary in the periodic bicrystal. A bond joins atoms within 3.8 Å. An atom is disturbed if its neighbours lie, as a root mean square, over a tenth of the shortest bond from their places in either grain.", "lattice_constants_A": [3.151, 3.151, 3.151], "energy_J_m2": 2.155, "excess_volume_A3_per_A2": 0.3, "repeat's_area_A2": 30.6, "the_boundary's_plane_is": "no mirror or glide plane", "disturbed_atoms_per_nm2": 32.7, "net_bonds_missing_per_nm2": 13.1, "shortest_distances_A": {"bicrystal": {"Mo–Mo": 2.55}, "bulk": {"Mo–Mo": 2.73}}}, "structure_at_3.27_guests_per_nm2": {"guest's_place_among_the_atoms_between_counted_from_0": 22, "repeat_in_the_plane_A": [[4.4559, 0.0, 0.0], [0.0, 6.867, 0.0]], "lower_crystal": {"fills_the_heights_below_A": 4.0, "vectors_A": [[-4.4559, 0.0, 0.0], [0.0, -6.867, 0.0], [2.2279, 2.1685, 0.5111]], "atoms_A": [["Mo", 3.36, 3.516, 6.812]]}, "atoms_between_A": [["Mo", 1.131, 6.407, 4.258], ["Mo", 3.36, 1.713, 4.761], ["Mo", 1.131, 3.88, 5.28], ["Mo", 3.358, 6.049, 5.788], ["Mo", 1.13, 1.35, 6.304], ["Mo", 3.358, 3.518, 6.813], ["Mo", 1.13, 5.69, 7.327], ["Mo", 3.356, 0.991, 7.827], ["Mo", 1.13, 3.154, 8.355], ["Mo", 3.357, 5.327, 8.847], ["Mo", 1.129, 0.62, 9.384], ["Mo", 3.359, 2.789, 9.891], ["Mo", 1.129, 4.964, 10.378], ["Mo", 3.357, 0.279, 10.888], ["Mo", 1.131, 2.434, 11.438], ["Mo", 3.358, 4.632, 11.881], ["Mo", 1.129, 6.779, 12.446], ["Mo", 3.363, 2.057, 12.986], ["Mo", 1.136, 4.263, 13.395], ["Mo", 3.301, 6.368, 13.892], ["Mo", 1.253, 1.764, 14.674], ["Mo", 3.409, 3.911, 14.812], ["F", 0.091, 0.103, 15.545], ["Mo", 1.225, 3.902, 16.271], ["Mo", 3.381, 1.761, 16.418], ["Mo", 1.336, 6.361, 17.195], ["Mo", 3.498, 4.252, 17.693], ["Mo", 1.271, 2.046, 18.101], ["Mo", 3.506, 6.771, 18.639], ["Mo", 1.277, 4.625, 19.203], ["Mo", 3.504, 2.428, 19.648], ["Mo", 1.278, 0.277, 20.198], ["Mo", 3.506, 4.961, 20.712], ["Mo", 1.275, 2.785, 21.195], ["Mo", 3.505, 0.618, 21.704], ["Mo", 1.277, 5.324, 22.24], ["Mo", 3.504, 3.153, 22.733], ["Mo", 1.279, 0.993, 23.257], ["Mo", 3.505, 5.693, 23.765], ["Mo", 1.278, 3.517, 24.272]], "upper_crystal": {"fills_the_heights_above_A": 24.529, "vectors_A": [[4.4559, 0.0, 0.0], [0.0, 6.867, 0.0], [-2.2279, -2.1685, 0.5111]], "atoms_A": [["Mo", 3.505, 0.627, 21.718]]}}, "run_times": ["r²SCAN relaxation between two leads, in our DFT code (67 atoms): 13 s on one H200.", "r²SCAN relaxation of a bicrystal and its third vector, in our DFT code, 2 runs (108 to 109 atoms): 172 to 391 s each on 32 vCPUs (AMD EPYC, Intel Xeon).", "r²SCAN relaxation between two leads, in our DFT code, 2 runs (68 to 135 atoms): 147 to 479 s each on 32 vCPUs (AMD EPYC).", "r²SCAN transmission in our DFT code, 3 runs (97 to 195 atoms): 1,121 to 8,514 s each on 32 vCPUs (AMD EPYC, Intel Xeon).", "PBEsol transmission in our DFT code, 3 runs (97 to 195 atoms): 606 to 13,425 s each on 32 vCPUs (AMD EPYC, Intel Xeon).", "LAK transmission in our DFT code, 3 runs (97 to 195 atoms): 2,414 to 14,053 s each on 32 vCPUs (AMD EPYC 9755, Intel Xeon).", "r²SCAN relaxation of a bicrystal and its third vector, in our DFT code, 2 runs (54 to 55 atoms): 85 to 450 s each on 16 vCPUs (AMD EPYC, Intel Xeon)."]}